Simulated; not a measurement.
{"formula": "ZrSeS", "space_group": "P3m1", "property": "the band gap in LAK, TASK, mTASK or HLE17, semilocal stand-ins for a hybrid", "method": {"name": "a meta-GGA made for gaps, starting from the crystal as relaxed in r²SCAN+rVV10", "program": "VASP 6.6.1", "settings": {"functional": "LAK"}, "run_in": "LAK", "in_general": "Each meta-GGA is self-consistent on the ground state's structure and magnetic order, without spin–orbit coupling. Against measured gaps, our mean signed errors for s–p semiconductors and for insulators over 4.5 eV were: TASK +0.1 and −0.5 eV, mTASK +0.4 and +0.5, LAK −0.2 and −2.4, HLE17 −0.3 and −1.7, and r²SCAN −0.6 and −2.5. All were low for oxides with empty d shells, and TASK averaged −0.7 in oxides and fluorides. VASP gives the levels, and our own scripts find the band edges. Any check in GPAW calls Libxc through a wrapper of our own for LAK and HLE17, and makes some of its PAW files afresh.", "caveats": ["Real crystals have S and Se mixed at random. This is an ordered model, with S on one side of each layer and Se on the other."]}, "structure": {"cell": {"a": 3.731, "c": 6.029}, "sites": [["Zr", "1a", 0, 0, 0], ["Se", "1b", "1/3", "2/3", 0.2686], ["S", "1c", "2/3", "1/3", 0.7697]], "relaxed_in": "r²SCAN+rVV10", "starting_structure": "a calculated one from the Materials Project"}, "values": {"band_gap_in_LAK_in_eV": 1.11, "excess_of_the_least_direct_gap_over_the_band_gap_in_LAK_in_eV": 0.62}, "notes_on_the_results": {"notes": ["Band gap in LAK, by VASP, on the structure that r²SCAN+rVV10 gave: 1.11 eV, indirect, from Γ to L. The least direct gap is 1.73 eV, at Γ.", "Band gap in r²SCAN+rVV10 itself, by our DFT code in the ground state: 0.91 eV, indirect, from Γ to L."]}, "run_times": {"this_calculation": ["VASP, LAK ground state and band-edge search (3 atoms, 288 k-points): 31 s on 16 vCPUs (Intel Xeon)."]}}